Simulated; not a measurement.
{"formula": "Sc2Co5AlB2", "space_group": "P4/mbm", "property": "electric field gradients and quadrupole couplings", "method": {"name": "r²SCAN", "program": "dft", "known_error": "In our tests on 74 crystals, none a known magnet or with a U, 83 quadrupole couplings lay typically 10% from the measured ones, but small ones can be far off, and in four salts with nearly degenerate d orbitals Fe's Mössbauer splittings were mostly 1.6 to 3 times too large."}, "notes": ["The gradients are for atoms at rest. Vzz is the tensor's principal value of largest size. A coupling is the size of eQVzz/h, for the isotope's tabulated quadrupole moment Q (Stone, IAEA, INDC(NDS)-0833, 2021). A site's number counts its element's sites in the structure's order.", "At Sc, Co1, Co2 and B, a coarser mesh of k-points may change the gradient by up to a quarter, or by 0.04 × 10²¹ V/m² where it is small.", "The remaining notes are on the crystal's structure and ground state.", "r²SCAN can give a metal moments that are too large, or that the real one lacks, and can choose the wrong order."], "structure": {"cell": {"a": 8.74, "c": 2.897}, "sites": [["Sc", "4g", 0.1769, 0.6769, 0], ["Co", "2c", 0, 0.5, 0.5], ["Co", "8j", 0.0688, 0.2231, 0.5], ["Al", "2a", 0, 0, 0], ["B", "4g", 0.3795, 0.8795, 0]], "relaxed_in": "r²SCAN", "starting_structure": "a calculated one from the Alexandria database"}, "values": {"sites": {"Sc": {"Vzz_1e21_V_per_m2": 3.28, "asymmetry": 0.74, "isotope": "45Sc", "quadrupole_coupling_size_MHz": 17.4, "highest_NQR_line_MHz": 3.52}, "Co1": {"Vzz_1e21_V_per_m2": 4.46, "asymmetry": 0.19, "isotope": "59Co", "quadrupole_coupling_size_MHz": 45.3, "highest_NQR_line_MHz": 9.68}, "Co2": {"Vzz_1e21_V_per_m2": 1.66, "asymmetry": 0.7, "isotope": "59Co", "quadrupole_coupling_size_MHz": 16.9, "highest_NQR_line_MHz": 3.43}, "Al": {"Vzz_1e21_V_per_m2": 1.1, "asymmetry": 0.03, "Vzz_axis": "along c", "isotope": "27Al", "quadrupole_coupling_size_MHz": 3.89, "highest_NQR_line_MHz": 1.17}, "B": {"Vzz_1e21_V_per_m2": 0.18, "asymmetry": 0.35, "isotope": "11B", "quadrupole_coupling_size_MHz": 0.18, "highest_NQR_line_MHz": 0.092}}}, "ground_state": {"method": "r²SCAN", "program": "dft", "energy_above_hull_meV_per_atom": 0, "magnetic_order": "ferrimagnetic", "kind_of_order_is_decided_in_this_method": false}, "notes_on_the_results": {"notes": ["By Löwdin's projections, Al's p orbital along the axis of Vzz holds 0.78 electrons, and the two across it 0.93 each on average. These counts move charge from anions to cations, so they compare only between sites with like neighbours, and to about 0.03 electron. In our tests an imbalance of under 0.2 electron followed the gradient poorly.", "The gradients are those of the magnetic state, whose order, uneven filling of the orbitals or slight distortion can give a site a gradient or an asymmetry that the structure's symmetry forbids. Where it makes a site's atoms differ, the largest is given. Vzz runs from +3.18 to +3.28 at Sc and from +1.22 to +1.66 at Co2. An NQR line leaves out the hyperfine field of that order, which would split it."]}, "run_times": {"this_property": ["r²SCAN single point with electric field gradients, 2 runs (20 atoms, spin-polarised): 4.0 min (384 k-points) and 8.6 min (832 k-points) on 16 vCPUs (AMD EPYC).", "r²SCAN single point (20 atoms, 384 k-points, spin-polarised): 5.3 min on 16 vCPUs (AMD EPYC).", "Together these used 4.8 vCPU-hours."]}}